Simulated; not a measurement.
{"formula": "CaCo5Zn7", "space_group": "Imm2", "property": "electric field gradients and quadrupole couplings", "method": {"name": "r²SCAN", "program": "dft", "known_error": "In our tests on 74 crystals, none a known magnet or with a U, 83 quadrupole couplings lay typically 10% from the measured ones, but small ones can be far off, and in four salts with nearly degenerate d orbitals Fe's Mössbauer splittings were mostly 1.6 to 3 times too large."}, "notes": ["The gradients are for atoms at rest. Vzz is the tensor's principal value of largest size. A coupling is the size of eQVzz/h, for the isotope's tabulated quadrupole moment Q (Stone, IAEA, INDC(NDS)-0833, 2021). A site's number counts its element's sites in the structure's order.", "The gradients are those of the magnetic state, whose order, uneven filling of the orbitals or slight distortion can give a site a gradient or an asymmetry that the structure's symmetry forbids. Where it makes a site's atoms differ, the largest is given. An NQR line leaves out the hyperfine field of that order, which would split it.", "The remaining notes are on the crystal's structure and ground state.", "r²SCAN puts the magnetic metals Cr, Fe and Co too low in energy beside many of their compounds, so one that has been made can seem unstable, most of all where that element is among its competing phases.", "r²SCAN can give a metal moments that are too large, or that the real one lacks, and can choose the wrong order."], "caution": "Some of these results are doubtful; see the notes after them.", "values": {"sites": {"Ca": {"Vzz_1e21_V_per_m2": 1.96, "asymmetry": 0.26, "isotope": "43Ca", "quadrupole_coupling_size_MHz": 1.93, "highest_NQR_line_MHz": 0.411}, "Co1": {"Vzz_1e21_V_per_m2": -1.87, "asymmetry": 0.05, "Vzz_axis": "along b", "isotope": "59Co", "quadrupole_coupling_size_MHz": 19.0, "highest_NQR_line_MHz": 4.07}, "Co2": {"Vzz_1e21_V_per_m2": -1.54, "asymmetry": 0.27, "Vzz_axis": "at 65° to its shortest bond (to Co)", "isotope": "59Co", "quadrupole_coupling_size_MHz": 15.6, "highest_NQR_line_MHz": 3.33}, "Zn1": {"Vzz_1e21_V_per_m2": 7.6, "asymmetry": 0.82, "isotope": "67Zn", "quadrupole_coupling_size_MHz": 22.4, "highest_NQR_line_MHz": 6.11}, "Zn2": {"Vzz_1e21_V_per_m2": 7.79, "asymmetry": 0.6, "isotope": "67Zn", "quadrupole_coupling_size_MHz": 23.0, "highest_NQR_line_MHz": 6.5}, "Zn3": {"Vzz_1e21_V_per_m2": -7.22, "asymmetry": 0.78, "isotope": "67Zn", "quadrupole_coupling_size_MHz": 21.3, "highest_NQR_line_MHz": 5.84}, "Zn4": {"Vzz_1e21_V_per_m2": -9.15, "asymmetry": 0.34, "isotope": "67Zn", "quadrupole_coupling_size_MHz": 27.0, "highest_NQR_line_MHz": 7.92}, "Zn5": {"Vzz_1e21_V_per_m2": -8.52, "asymmetry": 0.21, "isotope": "67Zn", "quadrupole_coupling_size_MHz": 25.1, "highest_NQR_line_MHz": 7.48}}}, "structure": {"cell": {"a": 4.883, "b": 8.543, "c": 8.627}, "sites": [["Ca", "2a", 0, 0, 0], ["Co", "2b", 0, 0.5, 0.264], ["Co", "8e", 0.2478, 0.2455, 0.7599], ["Zn", "2a", 0, 0, 0.3376], ["Zn", "2a", 0, 0, 0.6677], ["Zn", "2b", 0, 0.5, 0.7363], ["Zn", "4d", 0, 0.282, 0.5067], ["Zn", "4d", 0, 0.3438, 0.0102]], "relaxed_in": "r²SCAN", "starting_structure": "a calculated one from the Alexandria database"}, "ground_state": {"method": "r²SCAN", "program": "dft", "energy_above_hull_meV_per_atom": 41, "magnetic_order": "ferromagnetic"}, "notes_on_the_results": {"notes": ["By Löwdin's projections, Co1's d orbitals hold 7.84 electrons, and dxy + dx²−y² − (dxz + dyz)/2 − dz² is +0.17, with z along the axis of Vzz; Co2's d orbitals hold 7.96 electrons, and dxy + dx²−y² − (dxz + dyz)/2 − dz² is −0.14, with z along the axis of Vzz. These counts move charge from anions to cations, so they compare only between sites with like neighbours, and to about 0.03 electron. A positive imbalance makes Vzz more positive, but uneven p orbitals, which aren't counted, often outweigh it.", "At Ca, Zn1, Zn2, Zn3, Zn4 and Zn5, a coarser mesh of k-points may change the gradient by up to a quarter, or by 0.04 × 10²¹ V/m² where it is small.", "Where the asymmetry is near 1, Vzz's sign and axis say little."]}, "run_times": {"this_property": ["r²SCAN single point with electric field gradients, 2 runs (13 atoms, spin-polarised): 78 s (500 k-points) and 2.6 min (1,215 k-points) on 16 vCPUs (AMD EPYC).", "r²SCAN single point (13 atoms, 640 k-points, spin-polarised): 1.7 min on 16 vCPUs (AMD EPYC).", "Together these used 89 vCPU-minutes."]}}